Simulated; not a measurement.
{"formula": "Ga4As3P", "space_group": "P-43m", "property": "point defect", "of": {"defect": "As vacancy"}, "method": {"name": "DD-RSH-CAM supercell at one k-point, with the atoms held where r²SCAN left them after a search in PBEsol, and corrected for its size", "program": "VASP 6.6.1, with our DFT code for the band gap and the permittivities, and pydefect 0.10.1 for the correction", "known_error": "Seven anion vacancies' levels were 0.2 eV from measured ones on average."}, "notes": ["The remaining notes are on the crystal's structure and ground state.", "The gap in r²SCAN is typically 20 to 30% too narrow, by our tests."], "caution": "Some of these results are doubtful; see the notes after them.", "values": {"host_band_gap_eV": 1.82, "stable_charges": [3, 1, -1, -3], "further_charges_may_be_stable": true, "transition_levels": [{"charges": "+3/+1", "above_valence_band_eV": 0.1, "below_conduction_band_eV": 1.71}, {"charges": "+1/-1", "above_valence_band_eV": 0.8, "below_conduction_band_eV": 1.01}, {"charges": "-1/-3", "above_valence_band_eV": 1.75, "below_conduction_band_eV": 0.06}]}, "structure": {"cell": {"a": 5.611}, "sites": [["Ga", "4e", 0.2457, 0.2457, 0.2457], ["As", "3c", 0, 0.5, 0.5], ["P", "1a", 0, 0, 0]], "relaxed_in": "r²SCAN", "starting_structure": "an ordered model of a disordered alloy, made by putting other elements into a structure from the Materials Project or the Crystallography Open Database and relaxing it with the learned potential PET-OMat"}, "ground_state": {"method": "r²SCAN", "program": "our DFT code", "energy_above_hull_meV_per_atom": 5, "magnetic_order": "none"}, "notes_on_the_results": {"notes": ["Charges from +3 to −3 were calculated, in a supercell of 48 atoms whose images lie 9.7 Å apart. There, at one mean-value k-point, away from Γ, VASP relaxed 19 defect structures with PBEsol, and then, with r²SCAN, the best at each charge that the defect held. A relaxation stops, often at its first step in the second functional, once it is predicted to gain under 4 meV more in the first or 8 meV in the second, and that gain is counted. One that runs out of steps may have up to 50 meV left. The size correction (after Kumagai and Oba) uses a static permittivity of 12.9.", "VASP then ran DD-RSH-CAM on seven of the defect's structures and on the perfect cell, with the atoms held. Those are the states that were stable in r²SCAN or might become so, and the hybrid hasn't tested any other charge. The valence-band top is the perfect cell's highest level, moved by r²SCAN's step from its k-point to the true top, and the gap of 1.8 eV is DD-RSH-CAM's by our DFT code. DD-RSH-CAM's share of exact exchange falls from 100% at short range to 9% at long range, which is the inverse of the crystal's electronic permittivity, and is half way between at 0.4 Å.", "As the Fermi level rises through the gap, the defect's charge goes from +3 to +1, then −1, then −3. (+3/+1) lies 0.10 eV above the valence-band top and 1.71 eV below the conduction-band bottom. It takes more than one electron at once (negative U), and there the charge +2 lies 0.14 eV higher. (+1/−1) lies 0.80 eV above the valence-band top and 1.01 eV below the conduction-band bottom. It takes more than one electron at once (negative U), and there the charge 0 lies 0.20 eV higher. (−1/−3) lies 1.75 eV above the valence-band top and 0.06 eV below the conduction-band bottom. It takes more than one electron at once, but there the charge −2 lies 0.01 eV higher, so near that a negative U isn't shown.", "Counting from the valence-band top, the study from r²SCAN's energies, in HSE06's gap of 1.7 eV, has (+3/+1) at 0.01 eV; (+1/−1) at 0.70 eV; (−1/−2) at 1.57 eV; (−2/−3) at 1.57 eV. That puts (+3/+1) 1.66 eV, (+1/−1) 0.97 eV, (−1/−2) 0.10 eV and (−2/−3) 0.10 eV below HSE06's conduction-band bottom.", "At a charge of +3, its 4 nearest Ga (at first 2.44 Å away) move about 0.5 Å outwards. At a charge of +1, its 4 nearest Ga (at first 2.44 Å away) move by up to 0.4 Å outwards and 0.4 Å inwards. At a charge of −1, its 4 nearest Ga (at first 2.44 Å away) move about 0.35 Å inwards. At a charge of −3, its 4 nearest Ga (at first 2.44 Å away) move about 0.6 Å inwards.", "That near the valence-band top, and at so high a charge, (+3/+1) may not lie in the gap at all, given the error of the correction for the cell's size. That near the conduction-band bottom, and at so high a charge, (−1/−3) may not lie in the gap at all, given the error of the correction for the cell's size."]}, "run_times": {"this_property": ["Our DFT code, r²SCAN DFPT permittivity and Born charges with their ground state (8 atoms, 128 k-points, 432-point k-mesh for the density and further k-points of its own for the field's response): 2.8 min on 4 vCPUs (AMD EPYC).", "Our DFT code, RPA@r²SCAN dielectric matrix at one q-point with its ground state (8 atoms, 4 k-points, 737 empty bands, 150 eV screening cutoff): 5 s on 16 vCPUs (AMD EPYC).", "Our DFT code, DD-RSH-CAM single point (8 atoms, 5×5×5 k-mesh): 23 s on 16 vCPUs (AMD EPYC).", "Our DFT code, DD-RSH-CAM's screened stand-in single point with band energies (8 atoms, 5×5×5 k-mesh, bands at 2 k-points): 46 s on 16 vCPUs (AMD EPYC).", "Our DFT code, r²SCAN single point (8 atoms, 54 k-points): 6 s on 4 vCPUs (AMD EPYC).", "Our DFT code, HSE06 single point with band energies (8 atoms, 5×5×5 k-mesh, bands at 2 k-points): 35 s on 16 vCPUs (AMD EPYC).", "Our DFT code, r²SCAN single point with band energies (8 atoms, 5×5×5 k-mesh, bands at 4 k-points): 7 s on 4 vCPUs (AMD EPYC).", "Our DFT code, r²SCAN DFPT Γ-point phonons, permittivity and Born charges with their ground state (8 atoms, 128 k-points, 432-point k-mesh for the density and further k-points of its own for the field's response): 66 s on 16 vCPUs (AMD EPYC).", "pydefect, finite-size charge corrections, 28 runs: 2 to 3 s each on 4 vCPUs, summing to 64 s.", "Its runs, timed or not, include those on the perfect crystal, and the semilocal search for the defect's structures."]}}